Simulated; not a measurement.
{"formula": "Y2As", "space_group": "Cmcm", "property": "plasma frequency and Fermi velocity", "method": {"name": "r²SCAN+rVV10", "program": "The DFT code and BoltzTraP2 26.3.1", "known_error": "In our tests on 28 metals, its plasma frequencies missed the measured ones by 13% in the median and were mostly too high, most of all in the magnets Fe and FeSn, at 1.7 and 2.6 times the measured."}, "notes": ["BoltzTraP2 interpolated the bands from 622 irreducible k-points. The sums over the Fermi surface are at 300 K, without spin–orbit coupling. The plasma frequency is Drude's, unscreened. All electrons are taken to have one mean free path λ, which isn't calculated. Correlations that make electrons heavier are left out.", "These are the figures of the magnetic order that is given, and can change much with that order."], "caution": "The crystal's structure or ground state is in some doubt; see the notes after the results.", "values": {"plasma_frequency_eV": 3.03, "rms_fermi_velocity_1e5_m_per_s": 3.74, "resistivity_times_mean_free_path_1e-16_ohm_m2": 21.5, "lowest_plasma_frequency_eV": 2.24, "highest_plasma_frequency_eV": 3.81, "resistivity_times_mean_free_path_along_best_axis_1e-16_ohm_m2": 15.1, "resistivity_times_mean_free_path_along_worst_axis_1e-16_ohm_m2": 34.6, "spin_polarisation_of_current_percent": 44}, "structure": {"cell": {"a": 3.932, "b": 12.934, "c": 6.012}, "sites": [["Y", "4a", 0, 0, 0], ["Y", "4c", 0, 0.2919, 0.25], ["As", "4c", 0, 0.6316, 0.25]], "relaxed_in": "r²SCAN+rVV10", "starting_structure": "a calculated one from the Alexandria database"}, "ground_state": {"method": "r²SCAN+rVV10", "program": "dft", "energy_above_hull_meV_per_atom": 124, "magnetic_order": "ferromagnetic"}, "notes_on_the_results": {"notes": ["The plasma frequency is 3.81 eV along c, 2.82 along a and 2.24 along b, with a root mean square of 3.03.", "The resistivity times λ is 15.1 × 10⁻¹⁶ Ω m² along c, 22.6 along a and 34.6 along b, with a harmonic mean of 21.5.", "The mean plasma frequency is 2.57 eV for the majority spin and 1.60 eV for the minority spin, which add in squares. In these sums the two spins have 0.39 and 0.25 states per eV and atom, with root-mean-square velocities of 4.06 and 3.16 × 10⁵ m/s. With one relaxation time, the current's spin polarisation is 44%, in favour of the majority spin.", "The remaining notes are on the crystal's structure and ground state.", "DFT often gives a metal weak moments that the real one lacks, so this one's may not be real."]}, "run_times": {"this_property": ["r²SCAN+rVV10 single point with band energies, 5 runs (6 atoms, 640 k-points, spin-polarised): from 30 s (bands at 622 k-points) to 47 s (bands at 99 k-points) on 16 vCPUs (Intel Xeon), summing to 3.0 min.", "BoltzTraP2, band interpolation and Boltzmann transport, 3 runs (6 atoms): from 4 s (9 bands, 99 irreducible k-points) to 5 s (11 bands, 622 irreducible k-points) on 4 vCPUs (AMD EPYC), summing to 13 s.", "Together these used 49 vCPU-minutes."]}}